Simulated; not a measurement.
{"formula": "C11H12ClNO4", "space_group": "P-1", "property": "effective masses", "method": {"name": "r²SCAN+rVV10 without spin–orbit coupling or phonons, as the bare bands' conductivity masses, averaged over each edge's carriers at 300 K", "program": "The DFT code and BoltzTraP2 26.3.1"}, "notes": ["A carrier's mass is the harmonic mean over directions.", "The distance to the next band is the least at one k-point, among the states within 0.1 eV of the edge.", "A density-of-states mass gives the effective density of states at 300 K, and can lie under the conductivity mass where a band isn't parabolic.", "Values are capped at 50 mₑ. A heavier mass is only rough, and the interpolation's noise can make it far too light.", "Coordinates of k are in the reciprocal axes of the conventional cell.", "The remaining notes are on the crystal's structure and ground state.", "In a crystal of molecules, the gap in r²SCAN+rVV10 was typically 35 to 45% narrower than by G₀W₀ in our tests."], "caution": "Some of these results are doubtful; see the notes after them.", "values": {"electron_mass_mₑ": 9.3, "electron_masses_by_direction_mₑ": {"at 10° from c": 4.5, "at 11° from [110]": 12, "at 20° from [1−10]": "over 50"}, "electron_density_of_states_mass_mₑ": 9.5, "effective_density_of_conduction_states_at_300_K_per_cm3": 7.3e+20, "conduction_bottom_at": "zone-boundary point k = (0.5, −0.5, 0)", "distance_to_the_next_conduction_band_eV": 0.05, "hole_mass_mₑ": 18, "hole_masses_by_direction_mₑ": {"at 11° from a": 8.9, "at 18° from [01−1]": 31, "at 19° from [111]": "over 50"}, "hole_density_of_states_mass_mₑ": 10, "effective_density_of_valence_states_at_300_K_per_cm3": 8.4e+20, "valence_top_at": "zone-boundary point k = (0.5, 0, 0)", "distance_to_the_next_valence_band_eV": 0.03}, "structure": {"cell": {"a": 6.962, "b": 9.346, "c": 9.554, "alpha": 95.98, "beta": 110.75, "gamma": 107.89}, "sites": [["C", "2i", 0.0174, 0.2004, 0.2618], ["C", "2i", 0.092, 0.3172, 0.1906], ["C", "2i", 0.1058, 0.9637, 0.8233], ["C", "2i", 0.1753, 0.3872, 0.4988], ["C", "2i", 0.2042, 0.4682, 0.2728], ["C", "2i", 0.2136, 0.419, 0.6568], ["C", "2i", 0.251, 0.5079, 0.4313], ["C", "2i", 0.3239, 0.5724, 0.7429], ["C", "2i", 0.3452, 0.6054, 0.9023], ["C", "2i", 0.3661, 0.6614, 0.5225], ["C", "2i", 0.3999, 0.6923, 0.6742], ["H", "2i", 0.0107, 0.8463, 0.5406], ["H", "2i", 0.0108, 0.9874, 0.1591], ["H", "2i", 0.053, 0.2851, 0.0687], ["H", "2i", 0.1659, 0.3483, 0.8216], ["H", "2i", 0.1855, 0.0324, 0.7602], ["H", "2i", 0.2274, 0.9718, 0.9368], ["H", "2i", 0.2294, 0.9343, 0.4128], ["H", "2i", 0.2562, 0.5587, 0.2168], ["H", "2i", 0.3573, 0.0257, 0.5846], ["H", "2i", 0.4226, 0.7524, 0.4686], ["H", "2i", 0.4219, 0.775, 0.07], ["H", "2i", 0.4845, 0.8103, 0.7439], ["O", "2i", 0.1377, 0.3012, 0.7139], ["O", "2i", 0.2103, 0.9826, 0.4997], ["O", "2i", 0.2678, 0.5036, 0.9615], ["O", "2i", 0.4476, 0.7527, 0.9745], ["N", "2i", 0.0596, 0.2393, 0.4107], ["Cl", "2i", 0.3305, 0.87, 0.22]], "relaxed_in": "r²SCAN+rVV10", "starting_structure": "a measured one from the Crystallography Open Database"}, "ground_state": {"method": "r²SCAN+rVV10", "program": "dft", "energy_above_hull_meV_per_atom": 160, "magnetic_order": "none"}, "notes_on_the_results": {"notes": ["Electrons, whose edge lies at the zone-boundary point k = (0.5, −0.5, 0): 4.52 mₑ at 10° from c, 11.6 at 11° from [110] and 70 at 20° from [1−10], with a harmonic mean of 9.32. Their density-of-states mass, with all bands and valleys, is 9.48 mₑ. At the edge's own wavevector, the next band lies 0.31 eV higher. Among the states within 0.1 eV of the edge, that vertical distance falls to about 0.05 eV.", "Holes, whose edge lies at the zone-boundary point k = (0.5, 0, 0): 8.87 mₑ at 11° from a, 31.3 at 18° from [01−1] and 51 at 19° from [111], with a harmonic mean of 18.3. Their density-of-states mass, with all bands and valleys, is 10.4 mₑ. At the edge's own wavevector, the next band lies 0.23 eV lower. Among the states within 0.1 eV of the edge, that vertical distance falls to about 0.03 eV.", "HSE06 puts the conduction bottom near k = (−0.37, 0.28, 0.07), so the electrons' masses may differ from these."], "on_the_method": {"known_error": "We have no test on crystals of molecules or on bands as narrow as its electrons' and holes', whose masses depend strongly on the functional, and whose real carriers often hop as small polarons."}}, "run_times": {"this_property": ["r²SCAN+rVV10 single point with band energies, 5 runs (58 atoms, 18 k-points): from 7 s (bands at 1 k-point) to 97 s (bands at 320 k-points) on 16 vCPUs (Intel Xeon), summing to 4.5 min.", "BoltzTraP2, band interpolation and Boltzmann transport (58 atoms, 4 bands, 326 irreducible k-points): 3 s on 4 vCPUs (AMD EPYC).", "Together these used 72 vCPU-minutes."]}}